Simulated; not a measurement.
{"property": "capture of carriers at a defect's level", "host": "monoclinic ZrO₂", "formula": "ZrO2", "space_group": "P2_1/c", "defect": "Ga on a site of Zr", "symbol": "Ga_Zr", "level": "(+2/+1)", "series": ["Capture at the levels of Ga_Zr in monoclinic ZrO₂", "Capture at the (+2/+1) level of Ga_Zr in monoclinic ZrO₂, alone and with a neighbouring defect", "Capture at the (+2/+1) level of defects on a site of Zr in monoclinic ZrO₂", "Capture at the (+2/+1) level of Ga on a cation's site, in several hosts"], "method": "Every value is calculated by DFT, and not measured, in our plane-wave PAW DFT code. Each is under its method's name: the screened hybrid HSE06; DD-r²SCAN, which is r²SCAN with a share of 1/ε∞ = 0.206 of unscreened exact exchange; the middle-range hybrid HISS; or plain r²SCAN, whose gap is too narrow. The cell has 144 sites, on r²SCAN's lattice, with one mean-value k-point and smooth cutoffs centred on 510 eV (HSE06 and HISS) and 540 eV (DD-r²SCAN and r²SCAN). Each charge's start came from a search of many sites, shapes and spins in r²SCAN and HSE06, on an earlier build. HSE06 relaxed those starts. To find two states that a downhill path joins, one charge's structure is then given the other charge and relaxed. Each method relaxed both states at those spins, and followed each along the line through the minima, with closed shells kept unpolarised. Lower electronic states were searched for at both minima's structures, and not at the other points. The points take a looser SCF tolerance than the default, which moved a test's energy by under 0.2 meV. Where the carrier leaves its orbital on the defect, the difference of the two curves is extended as a straight line. Levels have Kumagai and Oba's correction (Phys. Rev. B 89, 195205), and count from that method's own band edges. The ions beyond the cell are added, as a second vibration that a point charge displaces, to the relaxation energies, Huang–Rhys factors, light, barriers and cross-sections. Cross-sections follow Alkauskas, Yan and Van de Walle (Phys. Rev. B 90, 075202), on each method's anharmonic curves. All take HSE06's electron–phonon coupling with the bands within 26 meV of the edge, uncorrected for the cell's charge, and a point charge's Sommerfeld factor at HSE06's harmonic mean mass. That analysis is by our own code. There is no spin–orbit coupling, dispersion term, vibrational entropy or narrowing of the gap by vibrations.", "lab_check": {"result": "This kind missed most of the marks that were set before it was compared with measurements. Only its levels passed. The figures are HSE06's, mostly for Si, Ge and GaN, and no gate oxide or silicon nitride was checked.", "levels": "Passed in HSE06 and DD-r²SCAN, and missed in the other two. 55 of 57 were found, and missed by 0.13 eV on average (10% of the gap), and by up to 0.67. DD-r²SCAN's missed by 0.13, HISS's by 0.18 and r²SCAN's by 0.28. Differences within a host missed by 0.14 eV, which is 90% of their mean size, though those over 0.2 eV had the right sign in 93% of pairs. The only three in oxides (Ga₂O₃ and ZnO) were all about 0.4 eV too shallow (34 to 71% of their depth). HSE06's gaps of GaN and AlN are 8% too narrow, and the other hybrids' 5 to 16% too wide. Oxides' gaps may be further off.", "relaxation_energies": "Missed. 20 were too large by 0.17 eV on average (53% of the measured mean), as an offset and not a factor, and the other hybrids' were larger still. In GaN about 0.07 eV of that comes from how the measured ones are defined. Changes within a host were good to 28%, and those over 0.1 eV had the right sign in 96% of pairs. Ten phonon energies were 37% too low, largely as they leave out the ions beyond the cell.", "light": "Missed. All 16 energies were too low, by 0.45 eV on average (17%; DD-r²SCAN's missed by 12% and HISS's by 11%) and by up to 1.3 in ZnO, though changes over 0.2 eV within a host all had the right sign. Ten widths in GaN were within 11% on average, but their order was unreliable.", "cross_sections": "Missed badly. 30 of 44 got a value. The 16 that release under three times their relaxation energy were off by a median factor of 10, and by up to 10⁵. The other 14 were off by a median factor of about 6,000, and by up to 10¹⁰ or more, nearly all too low, as were all 7 at attractive centres.", "barriers": "Missed. The cross-sections' own had a value for only 11, which missed by 0.02 eV on average, or as much as their size. Of the 16 classical barriers on the curves, 8 were under 0.1 eV, and the rest were 0.12 to 2.3 eV. So a high barrier or a small cross-section here doesn't show that the real capture is slow."}, "known_error": "A random sample, of 69 levels of 25 defects, was repeated in HSE06 in a cell about twice as large, at one k-point. In gaps over 2 eV the levels moved by 0.3% of the gap on average, the relaxation energies by 1.5% of their mean and the barriers by 5% of theirs. In narrower gaps those were 1.3%, 7% and 27%, the last mostly in a few cases. Cross-sections typically moved under twofold, but at worst by over 10⁵ (in Ge). By the later, fuller set of those repeats, about one in nine distances between the minima, and one in seven Huang–Rhys factors, moved by 10% or more. Searching 26 crossings in all coordinates changed their barriers by about 20% of their mean, and lowered 5 by over 0.1 eV. In a small cell, VASP's HSE06 repeated 172 sums of the two relaxation energies to 0.3% of their mean in the wider gaps, and to 0.5% in the narrower. In one more it ended in another electronic state, and was 55% higher. A barrier that rests on an extended curve is rough. Searching 61 defects again, with three times the random moves, found a lower state at 7 of their 183 stable charges (4%).", "definitions": "Q is the mass-weighted distance along the straight line from the higher charge's minimum (x = 0) to the lower's (x = 1). A charge's relaxation energy is its energy at the other's structure above its own minimum. Its phonon energy is from the cell's curvature along Q about that minimum, and its Huang–Rhys factor counts the phonons in its relaxation. A barrier on the curves is the least classical energy at which the two states meet, with the carrier at its band's edge. Tunnelling or a crossing off the line can make a real activation energy far lower, and a repulsive centre's field adds to it. Marcus's is (released − λ)²/4λ, for the mean relaxation energy λ, where the two are within twofold. A capture is inverted if it releases more than the final charge's relaxation energy. Light's energies are vertical ones, between the level and that band's edge. They're given where they lie in the gap and both charges keep the carrier on the defect, and don't show that it glows. A width is at half height, for a Gaussian. It takes one vibration along the line for all those in the cell, and so is narrower than they would give wherever soft and stiff ones both take part. A cross-section is for direct capture by many phonons alone, into one final structure, and is the coefficient over √(3kT/m), with the density-of-states mass. It leaves out capture through excited or hydrogen-like states, other vibrations, Auger capture and light, so a real one can be far larger. The carrier is taken to be in its band, though many oxides trap holes by themselves. A host's atom between the sites, with an empty site beside it, has sometimes just swung aside by about 1 Å, with its bonds whole. A small v is a vacancy.", "notes_with_values_in_HSE06_unless_they_name_another_method": ["In this host HSE06 traps a hole with no defect, about 0.18 eV from its band's edge. So a defect binds one only by as much as its level is deeper than that.", "Some of these results are doubtful; see the notes after them."], "band_gap_eV": {"HSE06": 5.29, "DD-r²SCAN": 6.01, "HISS": 6.14, "r²SCAN": 4.15}, "level_above_valence_band_eV": {"HSE06": 0.3, "DD-r²SCAN": 0.7, "HISS": 0.77, "r²SCAN": -0.28}, "distance_between_the_minima_u½Å": {"HSE06": 2.46, "DD-r²SCAN": 2.52, "HISS": 2.61, "r²SCAN": 2.29}, "longest_move_of_an_atom_Å": {"HSE06": 0.12, "DD-r²SCAN": 0.13, "HISS": 0.14, "r²SCAN": 0.16}, "part_of_each_relaxation_energy_from_ions_beyond_the_cell_eV": 0.27, "states": [{"charge": 2, "net_spin_μB": 3, "structure_in_HSE06": "One Ga lies 0.37 Å from a 7-fold site of Zr, with 5 O at 1.87 to 2.17 Å.", "relaxation_is_a_rough_one_from_an_extended_curve_in": "HSE06, DD-r²SCAN and r²SCAN", "relaxation_energy_eV": {"HSE06": 0.97, "DD-r²SCAN": 1.13, "HISS": 1.29, "r²SCAN": 0.51}, "phonon_energy_meV": {"HSE06": 34, "DD-r²SCAN": 35, "HISS": 36, "r²SCAN": 21}, "Huang_Rhys_factor": {"HSE06": 24.0, "DD-r²SCAN": 28.0, "HISS": 32.0, "r²SCAN": 15.0}}, {"charge": 1, "net_spin_μB": 2, "structure_in_HSE06": "One Ga lies 0.31 Å from a 7-fold site of Zr, with 5 O at 1.89 to 2.13 Å.", "relaxation_energy_eV": {"HSE06": 1.18, "DD-r²SCAN": 1.26, "HISS": 1.39, "r²SCAN": 0.7}, "phonon_energy_meV": {"HSE06": 37, "DD-r²SCAN": 38, "HISS": 38, "r²SCAN": 29}, "Huang_Rhys_factor": {"HSE06": 28.0, "DD-r²SCAN": 30.0, "HISS": 32.0, "r²SCAN": 18.0}}], "electron_capture": {"reaction": "Ga_Zr(+2) + e⁻ → Ga_Zr(+1)", "centre": "attractive", "energy_released_eV": {"HSE06": 4.99, "DD-r²SCAN": 5.31, "HISS": 5.36, "r²SCAN": 4.43}, "barrier_rests_on_an_extended_curve_in": "HSE06, DD-r²SCAN, HISS and r²SCAN", "barrier_on_the_curves_eV": {"HSE06": "over 2.5", "DD-r²SCAN": "over 2.5", "HISS": "over 2.5", "r²SCAN": "over 2.5"}, "Marcus's_barrier_eV": {"HSE06": "over 2.5", "DD-r²SCAN": "over 2.5", "HISS": "over 2.5", "r²SCAN": "over 2.5"}, "emitted_light_eV": {"HSE06": 3.82, "DD-r²SCAN": 4.05, "HISS": 3.98, "r²SCAN": 3.73}, "its_width_at_0_K_eV": {"HSE06": 0.54, "DD-r²SCAN": 0.57, "HISS": 0.59, "r²SCAN": 0.43}, "doubts_on_the_cross_section": "In HSE06 the capture releases over three times its relaxation energy, where one vibration gives far too little, and other routes usually take over. An attractive centre often captures much faster through its hydrogen-like states.", "direct_multiphonon_cross_section_at_300_K_cm²": {"HSE06": "under 1e-24", "DD-r²SCAN": "under 1e-24", "HISS": "under 1e-24", "r²SCAN": "under 1e-24"}, "in_HSE06": {"coupling_eV_per_u½Å": 0.0082, "coupling_taken_at": "Ga_Zr(+2)", "Sommerfeld_factor_at_300_K": 19.0}}, "hole_capture": {"reaction": "Ga_Zr(+1) + h⁺ → Ga_Zr(+2)", "centre": "repulsive", "energy_released_eV": {"HSE06": 0.3, "DD-r²SCAN": 0.7, "HISS": 0.77, "r²SCAN": -0.28}, "barrier_rests_on_an_extended_curve_in": "DD-r²SCAN and r²SCAN", "barrier_on_the_curves_eV": {"DD-r²SCAN": 0.05, "HISS": 0.06}, "Marcus's_barrier_eV": {"HSE06": 0.14, "DD-r²SCAN": 0.05, "HISS": 0.06, "r²SCAN": 0.33}, "absorbed_light_that_frees_the_carrier_eV": {"HSE06": 1.47, "DD-r²SCAN": 1.96, "HISS": 2.16, "r²SCAN": 0.42}, "direct_multiphonon_cross_section_at_300_K_cm²": {"HSE06": 8.3e-20, "DD-r²SCAN": 3.2e-18, "HISS": 2.1e-18, "r²SCAN": 2.3e-23}, "its_range_among_the_hybrids_in_decades": 1.6, "in_HSE06": {"coupling_eV_per_u½Å": 0.015, "coupling_taken_at": "Ga_Zr(+2)", "Sommerfeld_factor_at_300_K": 0.0033, "coefficient_at_300_K_cm³_per_s": 5.3e-13, "cross_section_cm²": {"150 K": 1.7e-21, "450 K": 5.7e-19}, "its_activation_energy_near_300_K_eV": 0.14}}, "agreement_between_methods": {"the_level_lies": {"in the gap's lower half": "HSE06, DD-r²SCAN and HISS", "outside the gap": "r²SCAN"}, "the_lower_barrier_on_the_curves_is": {"the hole's": "HSE06, DD-r²SCAN, HISS and r²SCAN"}, "the_electron's_capture_is": {"inverted": "HSE06, DD-r²SCAN, HISS and r²SCAN"}, "the_hole's_capture_is": {"not inverted": "HSE06, DD-r²SCAN, HISS and r²SCAN"}, "range_of_λ_among_the_hybrids_as_percent_of_its_mean": 22}, "atoms_in_HSE06": {"orbital_that_takes_the_carrier": "By Löwdin's projections at x = 0.5 and one k-point, which can make like atoms differ, it has 60% on O7 (mostly p) and 7% on O8 (mostly p), and 3% on the half of the atoms that is furthest from the defect.", "bonds_and_near_distances_that_change_most_Å_from_+2_to_+1": ["O7–Zr4 2.222 → 2.070", "O2–Zr5 2.471 → 2.370", "O7–Zr2 2.183 → 2.098", "Zr1–O4 2.485 → 2.404", "O7–Zr3 2.245 → 2.167", "Zr6–O5 2.364 → 2.287"], "columns": "atom | place at x = 0, in Å from the defect's middle | move to x = 1, in Å | moments at x = 0 and 1, in μB | Bader charges likewise", "nearest_atoms": ["Ga1 | 0.00 0.00 0.00 | 0.02 -0.04 0.07 | 0.01 0.01 | 2.02 2.03", "O1 | -1.71 0.70 -0.25 | 0.01 -0.02 0.01 | 0.05 0.07 | -1.31 -1.31", "O2 | 0.68 0.96 1.51 | -0.03 0.09 0.00 | 0.05 0.00 | -1.35 -1.37", "O3 | 1.04 1.27 -1.10 | 0.00 0.00 0.01 | 0.00 0.00 | -1.38 -1.38", "O4 | 1.24 -1.39 -0.67 | 0.01 0.03 -0.08 | 0.09 0.05 | -1.33 -1.36", "O5 | -1.08 -1.68 0.85 | -0.08 0.00 -0.09 | 0.88 0.84 | -0.78 -0.80", "O6 | -0.82 -0.98 -2.13 | 0.00 0.01 -0.05 | 0.61 0.64 | -0.93 -0.91", "O7 | 1.26 -1.54 2.01 | -0.10 0.02 -0.04 | 0.75 0.01 | -0.85 -1.35", "Zr1 | 2.63 0.13 -2.06 | -0.02 -0.01 0.00 | 0.00 0.00 | 2.73 2.73", "Zr2 | 1.80 0.17 3.25 | -0.04 -0.10 -0.06 | 0.00 0.00 | 2.73 2.74", "Zr3 | 2.21 -2.96 0.55 | -0.06 0.07 0.06 | 0.00 0.00 | 2.73 2.75", "Zr4 | -0.50 -2.57 2.88 | 0.07 0.06 -0.03 | 0.01 0.01 | 2.73 2.72", "Zr5 | -0.51 2.72 2.79 | 0.02 -0.02 -0.01 | 0.00 0.00 | 2.73 2.73", "Zr6 | -3.04 -2.98 0.55 | 0.01 0.00 0.00 | 0.01 0.01 | 2.72 2.72", "O8 | 2.92 -3.60 2.46 | 0.05 -0.06 -0.01 | 0.06 0.00 | -1.31 -1.33"]}, "curves_in_HSE06": {"columns": "x | Q in u½Å | the cell's energy in eV above its own minimum, of Ga_Zr(+2) | of Ga_Zr(+1). Brackets mark a point that the curve leaves out, as one charge's electrons are changing their state there or before it, and a dash one that wasn't obtained.", "points": ["-1.77 | -4.35 | 2.596 | –", "-1.30 | -3.19 | 1.398 | –", "-0.85 | -2.09 | 0.601 | –", "-0.42 | -1.03 | 0.145 | (1.522)", "0.00 | 0.00 | 0.000 | 0.906", "0.25 | 0.61 | 0.050 | 0.525", "0.50 | 1.23 | 0.195 | 0.238", "0.75 | 1.84 | 0.415 | 0.061", "1.00 | 2.46 | (0.466) | 0.000", "1.38 | 3.40 | (0.600) | 0.147", "1.77 | 4.34 | (1.037) | 0.610", "2.15 | 5.29 | (1.809) | 1.410", "2.55 | 6.26 | (2.979) | 2.613"]}, "host_crystal": {"primitive_cell_Å": ["5.1534 0.0000 -0.0098", "0.0000 5.2249 0.0000", "-0.8617 0.0000 5.2606"], "supercell_matrix": [[-1, -2, -1], [1, -2, 1], [-2, 1, 1]], "nearest_image_Å": 12.5, "means_over_directions_in_r²SCAN": {"optical_permittivity": 4.86, "static_permittivity": 20.1, "mean_longitudinal_optical_phonon_meV": 87}, "masses_of_one_band_and_valley_in_HSE06": {"electron": {"density_of_states": 3.1, "harmonic_mean": 1.4}, "hole": {"density_of_states": 3.3, "harmonic_mean": 2.6}}}, "notes_on_the_results": {"notes_with_values_in_HSE06_unless_they_name_another_method": ["The search for starts, in HSE06 or r²SCAN, met a state well under its own lowest Ga_Zr(+2), at this charge or another, in which the host had rearranged further or another defect had formed. That state wasn't taken as a start.", "The search for starts, in HSE06 or r²SCAN, met a state well under its own lowest Ga_Zr(+1), at this charge or another, in which the host had rearranged further or another defect had formed. That state wasn't taken as a start.", "In r²SCAN the level lies outside the gap, so one of the two charges would give up its carrier to a band.", "With no defect, this host traps two holes in HSE06 as an O–O bond, and this level is little deeper than that, if at all. "]}, "run_times": ["HSE06 relaxation and search for lower electronic states in our DFT code, 3 runs (144 atoms): 33 to 40 s each on one H100.", "HSE06 in our DFT code: both charges' relaxations, the points of both curves, and the searches for lower electronic states (144 atoms): 250 s on one H100.", "HSE06 relaxation of the perfect supercell, and band edges in the primitive cell, in our DFT code (144 atoms): 16 s on one H200.", "HSE06 electron–phonon couplings with the band edges in our DFT code (144 atoms): 97 s on one H100.", "DD-r²SCAN in our DFT code: both charges' relaxations, the points of both curves, and the searches for lower electronic states (144 atoms): 330 s on one H100.", "DD-r²SCAN relaxation of the perfect supercell, and band edges in the primitive cell, in our DFT code (144 atoms): 24 s on one H200.", "HISS in our DFT code: both charges' relaxations, the points of both curves, and the searches for lower electronic states (144 atoms): 390 s on one H100.", "HISS relaxation of the perfect supercell, and band edges in the primitive cell, in our DFT code (144 atoms): 33 s on one H200.", "r²SCAN in our DFT code: both charges' relaxations, the points of both curves, and the searches for lower electronic states (144 atoms): 1,134 s on 32 vCPUs (AMD EPYC 9755).", "r²SCAN relaxation of the perfect supercell, and band edges in the primitive cell, in our DFT code (144 atoms): 12 s on 32 vCPUs (AMD EPYC)."]}